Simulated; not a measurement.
{"formula": "Ca2ZnSbAs", "space_group": "P2_1/m", "property": "phonon spectrum", "method": {"name": "harmonic phonons by finite displacements in r²SCAN+rVV10", "program": "The DFT code for the forces and phonopy 4.13 for the interpolation, with our own scripts for the force constants and sums", "known_error": "In our tests of r²SCAN on insulators without moments, the highest optical frequency at Γ, without any longitudinal shift, was typically 1.3% from the measured one (91 crystals) and the entropy at 298 K 1.2% (62), with nine in ten within about 6 and 4%, but one soft polar mode was 30% too low."}, "notes": ["The force constants are from frozen waves at 8 distinct wavevectors, on a superlattice that is at least 8 Å across.", "The LO–TO splitting is from Born charges and ε∞ found by perturbation theory with r²SCAN.", "The optical frequencies at Γ are without the shift of the longitudinal modes.", "On a superlattice under 10 Å across the displacements may be off by 5% or more, since it has few of the long waves on which they rest.", "The sums over the modes are given whether or not the crystal survives to each temperature, and leave out anharmonicity and thermal expansion.", "An instability between the calculated wavevectors could be missed, as could a weak one to a uniform strain.", "The Debye temperature is that of a Debye spectrum with the same mean frequency, and can lie far from the usual one, which rests on the sound waves.", "The dispersion's lines are in the reciprocal axes of the conventional cell, and run from Γ up to the wave that doubles the primitive cell. A point with * is interpolated, which is least sure for the lowest branches, and can make a real mode imaginary. At ζ = 0 the longitudinal modes have their shift for that direction. On a superlattice under 10 Å across, a low mode with * can be off by half or more, as one was in our test of HfVGe.", "Wavevectors q are in the reciprocal axes of the conventional cell.", "The values leave out spin–orbit coupling.", "The remaining notes are on the crystal's structure and ground state.", "Without spin–orbit coupling, a narrow gap in r²SCAN+rVV10 of a compound of Sb, Te, Hg or Tl can be too wide as well as too narrow."], "structure": {"cell": {"a": 7.446, "b": 4.3, "c": 8.848, "beta": 106.04}, "sites": [["Ca", "2e", 0.1772, 0.25, 0.3967], ["Ca", "2e", 0.2219, 0.25, 0.9696], ["Zn", "2e", 0.504, 0.25, 0.7301], ["Sb", "2e", 0.706, 0.25, 0.3043], ["As", "2e", 0.8295, 0.25, 0.8222]], "relaxed_in": "r²SCAN+rVV10", "starting_structure": "a calculated one from the Alexandria database"}, "values": {"has_imaginary_modes": false, "highest_frequency_cm-1": 289, "optical_frequencies_at_gamma_cm-1": [42, 48, 56, 70, 79, 87, 90, 94, 111, 115, 119, 127, 137, 152, 157, 164, 176, 177, 184, 194, 202, 203, 209, 209, 227, 269, 279], "highest_longitudinal_frequency_at_gamma_cm-1": 289, "frequencies_at_zone_boundary_cm-1": {"q = (1/2, 0, 0)": [13, 43, 45, 48, 53, 66, 71, 80, 80, 89, 97, 107, 112, 118, 138, 141, 155, 155, 173, 174, 177, 184, 193, 202, 205, 206, 206, 228, 283, 287], "q = (0, 0, 1/2)": [25, 34, 44, 45, 64, 66, 69, 73, 80, 82, 95, 98, 116, 122, 127, 137, 153, 155, 166, 178, 178, 180, 205, 206, 206, 210, 225, 235, 275, 278], "q = (1/2, 0, 1/2)": [49, 50, 53, 55, 60, 68, 69, 70, 71, 86, 93, 101, 114, 121, 133, 146, 151, 155, 168, 178, 178, 181, 196, 203, 204, 206, 217, 222, 284, 286], "q = (1/2, 1/2, 1/2)": [50, 50, 67, 67, 73, 73, 85, 85, 94, 94, 122, 122, 126, 126, 135, 135, 160, 160, 172, 172, 177, 177, 199, 199, 207, 207, 219, 219, 269, 269], "q = (1/2, 1/2, 0)": [52, 52, 64, 64, 76, 76, 80, 80, 92, 92, 117, 117, 123, 123, 139, 139, 162, 162, 166, 166, 177, 177, 200, 200, 217, 217, 222, 222, 269, 269], "q = (0, 1/2, 0)": [65, 65, 71, 71, 79, 79, 84, 84, 90, 90, 109, 109, 120, 120, 141, 141, 162, 162, 167, 167, 180, 180, 196, 196, 206, 206, 219, 219, 272, 272], "q = (0, 1/2, 1/2)": [67, 67, 74, 74, 76, 76, 82, 82, 98, 98, 107, 107, 129, 129, 139, 139, 149, 149, 172, 172, 179, 179, 195, 195, 206, 206, 218, 218, 271, 271]}, "dispersion_cm-1": {"(ζ, 0, 0)": {"ζ = 0": [0, 0, 0, 42, 48, 56, 70, 79, 87, 92, 94, 111, 116, 127, 137, 139, 152, 157, 164, 176, 177, 193, 194, 202, 203, 209, 209, 228, 279, 290], "ζ = 1/4*": [9, 28, 42, 48, 55, 56, 68, 69, 80, 93, 99, 111, 123, 125, 129, 139, 153, 157, 167, 175, 177, 191, 194, 203, 204, 206, 208, 228, 281, 288], "ζ = 1/2": [13, 43, 45, 48, 53, 66, 71, 80, 80, 89, 97, 107, 112, 118, 138, 141, 155, 155, 173, 174, 177, 184, 193, 202, 205, 206, 206, 228, 283, 287]}, "(0, ζ, 0)": {"ζ = 0": [0, 0, 0, 42, 48, 56, 70, 80, 87, 90, 94, 111, 115, 119, 127, 137, 153, 157, 164, 176, 182, 184, 194, 202, 209, 209, 227, 239, 269, 279], "ζ = 1/4*": [48, 49, 53, 57, 71, 76, 86, 88, 89, 95, 101, 101, 121, 121, 124, 135, 157, 161, 168, 172, 181, 187, 191, 195, 203, 207, 222, 232, 269, 276], "ζ = 1/2": [65, 65, 71, 71, 79, 79, 84, 84, 90, 90, 109, 109, 120, 120, 141, 141, 162, 162, 167, 167, 180, 180, 196, 196, 206, 206, 219, 219, 272, 272]}, "(0, 0, ζ)": {"ζ = 0": [0, 0, 0, 42, 48, 56, 70, 79, 87, 91, 98, 111, 116, 121, 127, 137, 152, 157, 164, 176, 177, 185, 202, 203, 209, 209, 224, 236, 273, 279], "ζ = 1/4*": [14, 24, 32, 49, 55, 56, 68, 77, 84, 88, 97, 106, 115, 122, 127, 138, 152, 156, 165, 177, 178, 182, 203, 204, 208, 210, 225, 236, 274, 279], "ζ = 1/2": [25, 34, 44, 45, 64, 66, 69, 73, 80, 82, 95, 98, 116, 122, 127, 137, 153, 155, 166, 178, 178, 180, 205, 206, 206, 210, 225, 235, 275, 278]}}, "density_of_states": {"bin_width_cm-1": 20, "percent_of_modes": [0, 2, 8, 13, 12, 8, 10, 5, 12, 9, 11, 4, 0, 6, 1]}, "mean_frequency_cm-1": 141, "mean_frequency_by_element_cm-1": {"Ca": 157, "Zn": 139, "Sb": 99, "As": 153}, "debye_temperature_of_the_mean_frequency_K": 271, "widest_gap_cm-1": 30, "branch_groups": [{"branches": 28, "range_cm-1": [0, 239], "kinetic_energy_percent": {"Ca": 42, "Sb": 21, "As": 18, "Zn": 18}}, {"branches": 2, "range_cm-1": [269, 289], "kinetic_energy_percent": {"Zn": 48, "As": 45}}], "zero_point_energy_meV_per_atom": 26.2, "vibrational_free_energy_meV_per_atom": {"50 K": 25, "100 K": 20, "200 K": -3, "298 K": -38, "600 K": -187, "1000 K": -444}, "vibrational_entropy_J_per_K_mol_atoms": {"50 K": 5.3, "100 K": 14.8, "200 K": 29.0, "298 K": 38.3, "600 K": 55.3, "1000 K": 67.9}, "isochoric_heat_capacity_J_per_K_mol_atoms": {"50 K": 9.4, "100 K": 17.6, "200 K": 22.6, "298 K": 23.8, "600 K": 24.7, "1000 K": 24.8}, "isochoric_specific_heat_at_298_K_J_per_g_K": 0.348, "mean_on_site_force_constant_N_per_m": {"Ca": 64, "Zn": 97, "Sb": 88, "As": 128}, "rms_displacement_along_one_axis_at_298_K_Å": {"Ca": 0.122, "Zn": 0.125, "Sb": 0.114, "As": 0.109}, "rms_displacement_along_one_axis_at_0_K_Å": {"Ca": 0.057, "Zn": 0.051, "Sb": 0.042, "As": 0.045}, "rms_displacement_by_axis_at_298_K_Å": {"Ca": {"a": 0.136, "b": 0.109, "c": 0.12}, "Zn": {"a": 0.115, "b": 0.117, "c": 0.145}, "Sb": {"a": 0.12, "b": 0.093, "c": 0.129}, "As": {"a": 0.111, "b": 0.099, "c": 0.12}}}, "ground_state": {"method": "r²SCAN+rVV10", "program": "dft", "energy_above_hull_meV_per_atom": 68, "magnetic_order": "none"}, "notes_on_the_results": {"notes": ["The zone's boundary is listed only where a wave doubles the cell. The softest mode there has 45% of its kinetic energy on Sb, 25% on As and 24% on Ca, and moves the atoms mostly along c."]}, "run_times": {"this_property": ["r²SCAN+rVV10 single point, 83 runs: from 15 s (10 atoms, 256 k-points) to 2.0 min (20 atoms, 128 k-points) on 16 vCPUs, summing to 64 min.", "r²SCAN DFPT permittivity and Born charges with their ground state (10 atoms, 96 k-points, 546-point k-mesh for the density and further k-points of its own for the field's response): 3.6 min on 16 vCPUs (AMD EPYC).", "phonopy, phonon spectrum and thermal properties from given force constants (10 atoms): 3 s on 4 vCPUs (Intel Xeon).", "phonopy, phonon density of states from given force constants (10 atoms): 3 s on 4 vCPUs (Intel Xeon).", "phonopy, phonon dispersion from given force constants (10 atoms): 2 s on 4 vCPUs (Intel Xeon).", "Together these used 18 vCPU-hours."]}}